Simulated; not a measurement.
{"formula": "Ti3WN4", "space_group": "Pm-3m", "property": "dilute substitutional solute", "of": {"solute": "Cu"}, "method": {"name": "r²SCAN supercell, relaxed in a fixed cell and corrected for its strain", "program": "dft", "known_error": "In pure non-magnetic metals, plain r²SCAN missed 22 measured heats of solution by 0.13 eV on average and up to 0.5, 32 changes of volume by 0.6 Å³ and up to 3.8, with transition metals' the worst, and 18 bindings with a vacancy by 0.07 eV and up to 0.2, and all three heats at saturation were 0.3 to 0.7 eV too high; no compound was checked."}, "notes": ["One atom of Cu took the place of one of W or Ti or N in a supercell of 72 atoms that repeats every 9.5 Å, and the atoms were relaxed in the fixed cell. Each of four unlike sites was calculated.", "No site between the atoms was calculated. Each relaxation kept its starting symmetry, so a lower form with less would have been missed. Zero-point motion and the entropy of vibrations are left out.", "An element's sites are numbered in the order in which the structure lists them.", "The values leave out spin–orbit coupling."], "values": {"heat_of_solution_from_its_element_eV": null, "heat_of_solution_at_saturation_eV": null, "change_of_volume_Å3_per_solute_atom": null}, "structure": {"cell": {"a": 4.253}, "sites": [["Ti", "3c", 0, 0.5, 0.5], ["W", "1a", 0, 0, 0], ["N", "1b", 0.5, 0.5, 0.5], ["N", "3d", 0.5, 0, 0]], "relaxed_in": "r²SCAN", "starting_structure": "an ordered model of a disordered alloy, made by putting other elements into a structure from the Materials Project or the Crystallography Open Database and relaxing it with the learned potential PET-OMat"}, "ground_state": {"method": "r²SCAN", "program": "dft", "energy_above_hull_meV_per_atom": 138, "magnetic_order": "none"}, "notes_on_the_results": {"notes": ["With the Cu on W, a check fails. The crystal itself has a lower form, into which the defect lets it relax. With the atom put back, the supercell of 72 atoms relaxes to 6 meV per atom under the crystal, or 0.42 eV in all. There W has moved furthest, by 0.24 Å, and to within 0.1 Å the space group is R-3. In a metal, so small a gain may come from the sampling of k-points. So the numbers below are only as calculated, and none counts as a value.", "Its heat of solution on W is −0.11 eV, counted from fcc Cu (space group Fm-3m), so dissolving it gives off heat. By these energies the host can't form from its gas at 1000 K and 1 bar, so that is in the growth that needs the least of it, with a chemical potential, counted from the element at 0 K, of 0.00 eV for W, in equilibrium with elemental W and solid TiN from the Materials Project. It would be 1.31 eV on Ti, 4.46 eV on N2 and 5.37 eV on N1. None of the compounds of Cu that were calculated would form first in that growth, so the heat at saturation is the same. With little or no cost even then, it may dissolve far beyond the dilute limit, or form a compound that isn't listed. The host lies 138 meV per atom above its competing phases, which set the chemical potentials. Its own atoms' are on average that much higher, and one element's may be several times that, which would shift the heats.", "Relaxing moves the nearest atoms: 6 N by 0.03 Å outwards on average. By the cell's stress and the host's bulk modulus, each atom of Cu would shrink the crystal by 0.3 Å³, or 3% of a mean atom's volume. The Cu has next to no moment.", "With the Cu on Ti, a check fails. The crystal itself has a lower form, into which the defect lets it relax. With the atom put back, the supercell of 72 atoms relaxes to 4 meV per atom under the crystal, or 0.29 eV in all. There W has moved furthest, by 0.16 Å, and to within 0.1 Å the space group is P-1. In a metal, so small a gain may come from the sampling of k-points. With the Cu on N2, a check fails. The crystal itself has a lower form, into which the defect lets it relax. With the atom put back, the supercell of 72 atoms relaxes to 4 meV per atom under the crystal, or 0.27 eV in all. There W has moved furthest, by 0.18 Å, and to within 0.1 Å the space group is P-1. In a metal, so small a gain may come from the sampling of k-points. With the Cu on N1, a check fails. The crystal itself has a lower form, into which the defect lets it relax. With the atom put back, the supercell of 72 atoms relaxes to 6 meV per atom under the crystal, or 0.42 eV in all. There W has moved furthest, by 0.24 Å, and to within 0.1 Å the space group is R-3. In a metal, so small a gain may come from the sampling of k-points. That bears on no value, but does on any figure above for that site or pair."]}, "run_times": {"this_property": ["Choice of a supercell: 2 s on 16 vCPUs (AMD EPYC).", "r²SCAN single point, 15 runs: from 19 s (8 atoms, 1,944 k-points) to 3.9 min (72 atoms, 6×6×6 k-mesh) on 16 vCPUs (AMD EPYC), summing to 22 min.", "r²SCAN relaxation in a fixed cell, 8 runs (72 atoms, 3×3×3 k-mesh): from 30 s (7 steps) to 1.7 min (13 steps) on 16 vCPUs (AMD EPYC), summing to 8.6 min.", "Together these used 8.2 vCPU-hours.", "Its runs, timed or not, include those on the perfect crystal, but not any shared ones behind its elements' energies and its competing phases."]}}